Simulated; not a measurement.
{"formula": "Tl2VBr4F2", "space_group": "I4/mmm", "property": "magnetic ground state among collinear orders", "method": {"name": "r²SCAN+U+rVV10 (U = 1 eV on V)", "program": "dft", "known_error": "On oxides and halides with a U in our tests, it told rightly whether a magnet has a net moment or is an antiferromagnet in 158 of 184, missed measured ordered moments by 0.3 μB on average, and gave an order to 10 of 11 that really have none. Its competing phases and elements may have used any of our builds. Put on one zero, their energies agreed within 0.13 meV per atom in nine of ten, but about one magnetic run in fifty ended in another state."}, "notes": ["The moments are spins alone, and a site's is that within a sphere whose radius is about 0.4 of its atom's shortest bond.", "The values with spin–orbit coupling rest on a further run, with no atom moved and the spins started along c. All the others leave it out.", "In our tests on five chlorides and bromides, the gap in r²SCAN with a U was up to 1.5 eV too narrow. We have tested no fluoride, whose gap may be several eV too narrow.", "A U can give moments to a compound with one d electron that really has none, as it does the metal SrVO₃, and VO₂, whose ions really pair."], "caution": "Some of these results are doubtful; see the notes after them.", "values": {"magnetic_order": "antiferromagnetic", "kind_of_order_is_decided_in_this_method": true, "net_moment_μB_per_formula_unit": 0.0, "site_moments_μB": {"V": [0.74, -0.74], "F": [0.03, -0.03]}, "with_spin_orbit": {"sizes_of_spin_moments_μB": {"V": 0.74}}, "without_it_on_the_same_k_points": {"sizes_of_spin_moments_μB": {"V": 0.74}}, "list_of_orders": [{"order": "the ground state's order (spins opposed in all of the V–V pairs at 6.76 Å and none at 7.40 Å)", "energy_meV_per_magnetic_atom": -1.0}, {"order": "spins opposed in half of the V–V pairs at 6.76 Å and all at 7.40 Å", "energy_meV_per_magnetic_atom": -0.8}, {"order": "spins opposed in half of the V–V pairs at 6.76 Å and half at 7.40 Å", "energy_meV_per_magnetic_atom": -0.6}, {"order": "parallel spins", "energy_meV_per_magnetic_atom": 0}]}, "structure": {"cell": {"a": 7.404, "c": 8.545}, "sites": [["Tl", "4d", 0, 0.5, 0.25], ["V", "2a", 0, 0, 0], ["Br", "8h", 0.2416, 0.2416, 0], ["F", "4e", 0, 0, 0.206]], "relaxed_in": "r²SCAN+U+rVV10 (U = 1 eV on V)", "starting_structure": "a calculated one, made by putting other elements into a structure from the Materials Project or the Crystallography Open Database and relaxing it with the learned potential PET-OMat"}, "ground_state": {"method": "r²SCAN+U+rVV10", "program": "dft", "energy_above_hull_meV_per_atom": 51}, "notes_on_the_results": {"notes": ["By their coarse meshes of k-points, the list's energies can be several meV off.", "The crystal's relaxation began in space group Fmmm with 9 atoms in the primitive cell, and ended within 0.03 Å of the higher symmetry of space group I4/mmm.", "Spins are opposed in all of the V–V pairs at 6.76 Å and in none at 7.40 Å. The spins form alternating (001) layers, 4.3 Å apart. With its spins parallel, the net moment is 1.00 μB per formula unit, which counts the spin outside the spheres too.", "This is the lowest state found from five collinear starts. The list's distances and energies, per V, are from rougher runs with fewer k-points, on the structure relaxed from parallel spins. With the two compared states relaxed and with the full k-points, this state lies 1.0 meV per V below parallel spins. The list leaves out the state without moments, which lies at +744.", "The electrons with a U may settle in several states, and this is the lowest that a search found in this cell."]}}